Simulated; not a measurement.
{"step": "AlH3(N(CH3)3)* → AlH3* + N(CH3)3*", "face": "RhAl(110)", "about": "Part of a network of reactions for the thermal atomic layer deposition of RhAl on itself. The slab was cut from the crystal at rev-vdW-DF2's lattice (a = 2.990 Å), and is 6.4 Å thick, with its lowest 50% of atoms held and Al and Rh outermost. In rev-vdW-DF2 it had the lowest surface energy of 8 endings of 5 low-index faces that aren't polar, each in its smallest cell, at chemical potentials midway between those of the film's equilibria with its two neighbouring solids. In rev-vdW-DF2's tests of this slab with Cl, CO and an adatom, a finer k-mesh than the energies' moved an energy of adsorption by up to 0.04 eV (2.3%), a wider cell (where the site was the same) by 0.009 eV (0.5%), and more held layers by 0.06 eV (3.7%), where the percentages are of those energies' mean size.", "method": "Plane-wave PAW DFT in our DFT code. rev-vdW-DF2 made the structures and vibrations, from starts that learned potentials proposed, and r²SCAN+rVV10, optB88-vdW and RPBE are single points on those structures. optB88-vdW is close kin to rev-vdW-DF2, so their agreement shows little, and RPBE has no dispersion, so it binds large fragments too weakly. A star marks what is adsorbed. Each fragment is alone in its cell on a clean face, where a film that grows is crowded and rough. Energies are electronic, with no zero-point energy unless they say so. The slab is Al32Rh32, with its lowest 32 atoms held, in a cell of 1.01 nm² by 25 Å, with a dipole correction. Its k-mesh is 2×2 shifted for structures and 3×3 for energies, which are extrapolated from a Gaussian smearing of 0.2 eV. Each energy had a search for lower electronic states. rev-vdW-DF2's also tested for a magnet, and the other methods have spin only where it found one. Wavenumbers are with the slab held still, so by the reduced mass the stretch of a bond to one of its atoms is too low, by up to about half where that atom is much the lighter. Reactants and products are each at their lowest found, and apart, from runs that aren't among those timed here. For a metal complex that any cycle doses, a whole silane, H2, O2, O3 and N2O, that is only among the forms in which it lands from the gas. Free molecules and solids were relaxed in rev-vdW-DF2 too, in cells and meshes of their own, and each method has one cutoff for them and the slab. Atoms count as bonded within 1.22 times the sum of their covalent radii plus 0.1 Å, and hollows of different stacking aren't told apart.", "search": "The learned potential PET-MAD began 36 scans and 80 guesses with the bonds half made, and refined the lowest, which it also tried at 24 other places. Another learned potential climbed from 32 copies of the lowest tops. DFT tried 2 of the lowest paths, and a lower one may exist. Moves between sites and conformers are taken to be faster than the step. One calculator jumped between all these structures, which is the likely cause of any warning on its trajectory's energy.", "known_errors": ["Against 15 barriers of small molecules on Ru, Rh, Ir and NiAl, derived from measurements (three are those of functionals that match molecular beams, one of them RPBE), the mean absolute error was 0.41 eV (46% of the mean size) in rev-vdW-DF2, 0.50 (55%) in r²SCAN+rVV10, 0.35 (39%) in optB88-vdW and 0.16 (18%) in RPBE. On average rev-vdW-DF2 put the 7 from the gas 0.56 eV (77%) too low, the 5 splittings on the surface 0.29 eV (31%) too low and the 3 recombinations 0.28 eV (22%) too high. In rev-vdW-DF2, 29 differences between them of over 0.2 eV (0.87 on average) were 58% off, and 86% had the right sign. So rev-vdW-DF2 missed our pass mark (0.2 eV and 25%, with differences under 50% off and 85% right in sign). RPBE met it. Trends between faces are barely tested. No measured case had a halogen, a precursor or a large ligand, or was on Mo or a silicide.", "In all 26 whole reactions that were checked against tabulated enthalpies (of metal halides, carbonyls and RuO₄), all four methods put the way from the gaseous precursor to the film too far uphill, by a mean 1.6 to 1.9 eV a molecule (47% to 57% of the mean size). Their spread doesn't show this error, and how it's shared among the steps is unknown.", "A random 162 steps were searched again on PET-MAD alone, about three times as hard and from another seed. In rev-vdW-DF2 its top was over 0.1 eV lower (about 14% of a typical barrier) in 24, and that much higher in 11. Only 10 of the lower ones were converged saddles that lead to the products, and those were at most 0.5 eV lower.", "As a test of the program alone, VASP made r²SCAN+rVV10 single points on the same structures for 1099 steps of smaller fragments without spin. Its barriers differed from our DFT code's by a mean 0.004 eV (0.6% of their mean size), and by at most 0.03."], "outcome": "The top is a saddle that was converged on DFT's forces, with a negative curvature along its mode. DFT relaxations from its two sides gave the structures before and after it. Those could stop at 0.05 eV/Å, so either may be a shelf and no true minimum.", "top_above_the_reactants_eV": {"rev-vdW-DF2": 0.9, "r²SCAN+rVV10": 0.99, "optB88-vdW": 0.89, "RPBE": 0.81, "range": "0.18 eV, 20% of their mean size (0.10 eV without RPBE)"}, "top_above_the_free_molecule_eV": {"rev-vdW-DF2": -2.28, "r²SCAN+rVV10": -2.64, "optB88-vdW": -2.14, "RPBE": -1.43, "range": "1.21 eV, 57% of their mean size (0.50 eV without RPBE)", "signs": "agree"}, "reaction_energy_eV": {"rev-vdW-DF2": 0.31, "r²SCAN+rVV10": 0.36, "optB88-vdW": 0.31, "RPBE": 0.46, "range": "0.15 eV, 42% of their mean size (0.05 eV without RPBE)", "signs": "agree"}, "rates": {"about": "By transition-state theory, at kT/h over the highest in free energy of the top and the two sides, with no tunnelling, diffusion or count of equivalent paths. Where two fragments meet, a constant is per site, and is to be multiplied by both coverages. The adsorbate's atoms vibrate harmonically on a rigid slab, with imaginary modes and those under 50 cm⁻¹ raised to that, which understates the entropy of what is loosely bound.", "°C": [200, 300, 400], "forward": {"rev-vdW-DF2_zero_point_change_to_the_top_eV": -0.1, "rev-vdW-DF2_prefactor_over_the_top_at_300_°C_per_s": "4.9e+13", "log10_rate_constant_per_s": {"rev-vdW-DF2": [5.1, 6.7, 7.8], "r²SCAN+rVV10": [4.2, 5.9, 7.1], "optB88-vdW": [5.2, 6.8, 7.9], "RPBE": [6.0, 7.4, 8.4], "range": [1.8, 1.5, 1.3], "range_without_RPBE": [1.0, 0.9, 0.8]}}, "backward": {"rev-vdW-DF2_zero_point_change_to_the_top_eV": -0.04, "rev-vdW-DF2_prefactor_over_the_top_at_300_°C_per_s": "1.6e+13", "log10_rate_constant_per_s": {"rev-vdW-DF2": [7.3, 8.3, 9.1], "r²SCAN+rVV10": [6.8, 8.0, 8.8], "optB88-vdW": [7.4, 8.4, 9.1], "RPBE": [9.9, 10.5, 10.9], "range": [3.1, 2.5, 2.1], "range_without_RPBE": [0.6, 0.4, 0.3]}}, "from_the_gas": {"about": "Of an ideal gas that is trapped at every collision, and then either leaves or takes this step, on 15 sites a nm².", "collisions_per_site_and_s_at_10_Pa": [8600.0, 7800.0, 7200.0], "log10_chance_per_collision": {"rev-vdW-DF2": [0.0, 0.0, 0.0], "r²SCAN+rVV10": [0.0, 0.0, 0.0], "optB88-vdW": [0.0, 0.0, 0.0], "RPBE": [0.0, 0.0, 0.0], "range": [0.0, 0.0, 0.0], "range_without_RPBE": [0.0, 0.0, 0.0]}}}, "in_rev-vdW-DF2": {"apart": {"AlH3(N(CH3)3)*": "Al to 1 Al and 2 Rh; H to 1 Rh (×2)", "AlH3*": "Al to 2 Al and 2 Rh; H to 1 Rh (×2)", "N(CH3)3*": "N to 1 Al"}, "along_the_path": {"before": {"eV_against_the_top_on_the_structures_mesh": -0.92, "parting_Al1–N6_Å": 2.08, "bonded": "Al to 1 Al and 2 Rh; H to 1 Rh (×2)"}, "top": {"eV_against_the_top_on_the_structures_mesh": 0.0, "parting_Al1–N6_Å": 3.93, "bonded": "Al to 2 Al and 2 Rh; H to 1 Rh (×2)"}, "after": {"eV_against_the_top_on_the_structures_mesh": -0.31, "parting_Al1–N6_Å": 4.64, "bonded": "Al to 2 Al and 2 Rh; N to 1 Rh; H to 1 Rh (×2)"}}, "at_the_top": {"bonds_to_the_slab_Å": {"Al1–Rh(s)": [2.43, 2.43], "Al1–Al(s)": [2.84, 3.06], "H16–Rh(s)": [1.65], "H17–Rh(s)": [1.65]}, "own_bonds_Å": {"C2–N6": 1.46, "N6–C7": 1.46, "N6–C11": 1.46, "Al1–H15": 1.58, "Al1–H16": 2.01, "Al1–H17": 2.01}, "bader_charge_e": 0.65, "bader_charges_e": {"Al1": 1.95, "C2": 0.33, "N6": -0.96, "C7": 0.33, "C11": 0.33}, "work_function_eV": {"clean": 5.05, "with_it": 4.45}, "d_band_centre_of_the_bonded_atoms_when_clean_eV": -1.61, "largest_move_of_a_slab_atom_Å": 0.18, "wavenumbers_cm-1": "48i 31 53 63 86 98 126 197 242 245 257 267 302 315 381 408 418 453 486 584 633 814 1019 1022 1031 1077 1079 1159 1249 1257 1382 1389 1417 1419 1421 1428 1440 1450 1455 1733 1746 1899 2823 2825 2835 2954 2957 2964 3000 3006 3012", "structure_Å": "Al1 0.00 0.00 1.89; C2 3.37 -0.24 3.82; H3 2.40 0.26 3.69; H4 3.58 -0.29 4.92; H5 4.15 0.38 3.35; N6 3.36 -1.56 3.20; C7 4.65 -2.22 3.39; H8 5.45 -1.60 2.95; H9 4.64 -3.19 2.88; H10 4.87 -2.38 4.46; C11 2.29 -2.40 3.73; H12 1.32 -1.90 3.62; H13 2.43 -2.62 4.81; H14 2.26 -3.35 3.18; H15 -0.15 0.11 3.46; H16 -0.90 -1.77 1.58; H17 1.37 1.44 1.58; Al(s) 1.94 -1.38 -0.04; Al(s) -1.67 1.17 -0.09; Rh(s) 1.02 1.13 -0.01; Rh(s) -0.73 -1.35 0.00"}}, "doubts": ["Some of these results are doubtful; see the notes after them."], "notes_on_the_results": {"doubts": ["On PET-MAD the molecule broke as it landed in 16 of 112 tries, so it probably also has a faster way to split than this one."]}, "run_times": ["a search for a fragment's poses with the learned potential PET-MAD (81 atoms): 670 s on 16 vCPUs (AMD EPYC).", "a search for a step's saddles with the learned potential PET-MAD (81 atoms): 1,495 s on 16 vCPUs (Intel Xeon).", "rev-vdW-DF2 search for a saddle and its ends in our DFT code, with the learned potential PET-MAD choosing the steps, 2 runs (81 atoms): 245 to 437 s each on 16 vCPUs (AMD EPYC).", "rev-vdW-DF2 relaxation of a slab in our DFT code (64 atoms): 21 s on 16 vCPUs (AMD EPYC).", "rev-vdW-DF2 single point on a slab in our DFT code, with a search for lower electronic states, 3 runs (64 to 81 atoms): 12 to 804 s each on 16 vCPUs (AMD EPYC, Intel Xeon).", "r²SCAN+rVV10 single point on a slab in our DFT code, with a search for lower electronic states, 2 runs (64 to 81 atoms): 72 to 280 s each on 16 vCPUs (AMD EPYC, Intel Xeon).", "optB88-vdW single point on a slab in our DFT code, with a search for lower electronic states, 2 runs (64 to 81 atoms): 21 to 40 s each on 16 vCPUs (AMD EPYC).", "RPBE single point on a slab in our DFT code, with a search for lower electronic states, 2 runs (64 to 81 atoms): 18 to 42 s each on 16 vCPUs (AMD EPYC, Intel Xeon).", "searches for saddles and their ends with a learned potential, and not DFT (81 atoms): 29 s on one shared H100.", "rev-vdW-DF2 force constants of an adsorbate by finite differences in our DFT code, 3 runs (81 atoms): 511 to 1,129 s each on 16 vCPUs (Intel Xeon)."]}